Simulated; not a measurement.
{"formula": "NbNi4Rh", "space_group": "F-43m", "property": "optical response and colour of a metal", "method": {"name": "r²SCAN", "program": "dft", "known_error": "In our tests on 21 metals, its reflectance near 633 nm missed the measured one by 4 percentage points in the median, but by 19 to 28 in copper, TiN and AuAl₂, and in an earlier test by 38 in VN."}, "notes": ["The spectrum is that of independent particles, without local fields or spin–orbit coupling. The free electrons' damping isn't calculated, but taken as 0.1 eV. The transitions between bands are smeared by 0.1 eV, and their lifetimes, which would smooth peaks and dips, are left out.", "A reflectance is a flat surface's at normal incidence, and the colour is that of its mirror reflection in daylight. They and ε are means over polarisations. The film is free-standing and has that mean ε, and the sunlight is AM1.5G. The sphere is far smaller than the wavelength, and a value for a range is a mean over photon energy.", "These are the figures of the magnetic order that is given, and can change much with that order. The plasma energy and colour can be far off if the moments are false.", "The lowest plasmon is taken as the first energy at which ε₁ rises through zero with an ε₂ under 2, or under 5 if that zero is sharp. The strongest peak of energy loss can lie far higher. Over 8 eV ε₁ often grazes zero, so the plasmon can be many eV wide, and another zero could have counted. Its energy hasn't been tested against measurement."], "caution": "The crystal's structure or ground state is in some doubt; see the notes after the results.", "values": {"unscreened_plasma_energy_of_free_electrons_eV": 2.88, "lowest_plasmon_eV": 9.48, "interband_onset_eV": null, "reflectance_percent": {"450 nm": 63, "550 nm": 64, "633 nm": 65, "650 nm": 66}, "permittivity_at_633_nm": {"ε1": -5.7, "ε2": 34}, "interband_ε2": {"0.5 eV": 107, "0.75 eV": 99, "1 eV": 58, "1.25 eV": 45, "1.5 eV": 46, "2 eV": 33, "3 eV": 22, "5 eV": 7.0}, "plasmonic_quality_−ε1/ε2_at_633_nm": 0.17, "colour_CIELAB": {"L*": 84, "a*": 1, "b*": 0, "C*": 1}, "sunlight_absorbed_by_an_opaque_piece_percent": 34, "daylight_through_a_10_nm_film_percent": 13, "absorption_of_a_small_sphere_in_water_um2_per_um3": {"400 to 700 nm": 9.3, "700 to 1350 nm": 3.0}, "mean_interband_ε2_from_800_to_2500_nm": 68}, "structure": {"cell": {"a": 6.609}, "sites": [["Nb", "4a", 0, 0, 0], ["Ni", "16e", 0.6241, 0.6241, 0.6241], ["Rh", "4c", 0.25, 0.25, 0.25]], "relaxed_in": "r²SCAN", "starting_structure": "a calculated one from the Open Quantum Materials Database"}, "ground_state": {"method": "r²SCAN", "program": "dft", "energy_above_hull_meV_per_atom": 0, "magnetic_order": "ferromagnetic"}, "notes_on_the_results": {"notes": ["The mean ε₁ first rises through zero at 0.28 eV, but with an ε₂ of 171 that is too damped to count as a plasmon. The lowest zero that is sharp, or has little loss, is the plasmon at 9.48 eV.", "The mean ε₂ of the transitions between bands is already over 1 at 0.3 eV, the lowest energy that is looked at, so no onset is given. A clear window, in which it stays under 1 just above the plasmon, is looked for only where the plasmon lies under 5 eV.", "The absorption of a small sphere of it in water has no strong, clear peak between 0.5 and 5 eV, but rises to 70 μm² per μm³ by 5 eV. The sphere's plasmon needs ε₁ near −3.5 and a small ε₂.", "The remaining notes are on the crystal's structure and ground state.", "DFT often gives a metal weak moments that the real one lacks, so this one's may not be real.", "The ground state leaves out spin–orbit coupling, which is strong on Rh, and can change or remove the moments, and with them the order and any gap."]}, "run_times": {"this_property": ["r²SCAN single point with independent-particle optics (6 atoms, 12×12×12 k-mesh, 107 bands, k·p interpolation between the k-points, spin-polarised): 2.2 min on 4 vCPUs (AMD EPYC)."]}}